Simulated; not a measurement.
{"formula": "La2NiAu3Al4", "space_group": "P-4m2", "property": "plasma frequency and Fermi velocity", "method": {"name": "r²SCAN", "program": "Our DFT code and BoltzTraP2 26.3.1", "known_error": "In our tests on 28 metals, its plasma frequencies missed the measured ones by 13% in the median and were mostly too high, most of all in the magnets Fe and FeSn, at 1.7 and 2.6 times the measured."}, "notes": ["BoltzTraP2 interpolated the bands from 4464 irreducible k-points. The sums over the Fermi surface are at 300 K, without spin–orbit coupling. The plasma frequency is Drude's, unscreened. All electrons are taken to have one mean free path λ, which isn't calculated. Correlations that make electrons heavier are left out."], "structure": {"cell": {"a": 4.387, "c": 10.441}, "sites": [["La", "2g", 0, 0.5, 0.2439], ["Ni", "1a", 0, 0, 0], ["Au", "1b", 0.5, 0.5, 0], ["Au", "2g", 0, 0.5, 0.6345], ["Al", "1c", 0.5, 0.5, 0.5], ["Al", "1d", 0, 0, 0.5], ["Al", "2g", 0, 0.5, 0.8816]], "relaxed_in": "r²SCAN", "starting_structure": "a calculated one from the Alexandria database"}, "values": {"plasma_frequency_eV": 4.22, "rms_fermi_velocity_1e5_m_per_s": 4.82, "resistivity_times_mean_free_path_1e-16_ohm_m2": 13.9, "lowest_plasma_frequency_eV": 2.75, "highest_plasma_frequency_eV": 4.79, "resistivity_times_mean_free_path_along_best_axis_1e-16_ohm_m2": 10.8, "resistivity_times_mean_free_path_along_worst_axis_1e-16_ohm_m2": 31.9}, "ground_state": {"method": "r²SCAN", "program": "our DFT code", "energy_above_hull_meV_per_atom": 50, "magnetic_order": "none"}, "repeats": [{"of": "a sum over the Fermi surface", "report": ["Fermi surface at 300 K, on the structure that our DFT code relaxed, by BoltzTraP2 on VASP's bands in r²SCAN without spin–orbit coupling.", "The plasma frequency is 4.73 eV in the ab plane and 2.57 along c, with a root mean square of 4.14. The root-mean-square velocity is 4.70 × 10⁵ m/s. On its own k-mesh and at 300 K, this sum has 0.60 states per eV and atom at the Fermi level.", "With one mean free path for all electrons, the resistivity times that path is 11.0 × 10⁻¹⁶ Ω m² in the ab plane and 34.2 along c, with a harmonic mean of 14.2.", "Each run chooses its own uniform k-mesh, which here has 7,938 points, so part of any difference from another run may be the mesh's."], "run_times": {"this_calculation": ["BoltzTraP2, band interpolation and Boltzmann transport, 4 runs (10 atoms, 8 bands): from 4 s (50 irreducible k-points) to 6 s (660 irreducible k-points) on 4 vCPUs (AMD EPYC), summing to 20 s."]}}], "notes_on_the_results": {"notes": ["The plasma frequency is 4.79 eV in the ab plane and 2.75 along c, with a root mean square of 4.22. On their own k-mesh, these sums have 0.59 states per eV and atom at the Fermi level.", "The resistivity times λ is 10.8 × 10⁻¹⁶ Ω m² in the ab plane and 31.9 along c, with a harmonic mean of 13.9."]}, "run_times": {"this_property": ["Our DFT code, r²SCAN single point with band energies (10 atoms, 256 k-points, bands at 50 k-points): 28 s on 4 vCPUs (AMD EPYC).", "Our DFT code, r²SCAN single point with band energies, 12 runs (10 atoms, 256 k-points): from 15 s (bands at 252 k-points) to 58 s (bands at 1,488 k-points) on 16 vCPUs (AMD EPYC), summing to 6.6 min.", "BoltzTraP2, band interpolation and Boltzmann transport, 5 runs (10 atoms, 8 bands): from 5 s (50 irreducible k-points) to 21 s (1,650 irreducible k-points) on 4 vCPUs (AMD EPYC), summing to 45 s.", "BoltzTraP2, band interpolation and Boltzmann transport (10 atoms, 8 bands, 4,464 irreducible k-points): 2.1 min on 32 vCPUs (AMD EPYC).", "Together these used 3.0 vCPU-hours."]}}